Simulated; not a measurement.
{"formula": "Cu2CdGeSe4", "space_group": "Pmn2_1", "property": "point defect", "of": {"defect": "Al on Ge's site"}, "method": {"name": "HSE06 supercell at one k-point, with the atoms held where r²SCAN left them after a search in PBEsol, and corrected for its size", "program": "VASP 6.6.1, with our DFT code for the band gap and the permittivities, and pydefect 0.10.1 for the correction"}, "notes": ["Charges from +1 to −1 were calculated, in a supercell of 48 atoms whose images lie 9.6 Å apart. There, at one mean-value k-point, away from Γ, VASP relaxed eight defect structures with PBEsol, and then, with r²SCAN, the best at each charge that the defect held. A relaxation stops, often at its first step in the second functional, once it is predicted to gain under 4 meV more in the first or 8 meV in the second, and that gain is counted. One that runs out of steps may have up to 50 meV left. The size correction (after Kumagai and Oba) uses a static permittivity of 12.0 to 12.6 by axis, from our DFT code's perturbation theory with r²SCAN. That functional gives this crystal a direct gap of only 0.21 eV, so the permittivity is a rough one, from a coarse k-mesh that avoids the points of high symmetry.", "Only the nearest neighbours are listed, so longer bonds may be left out.", "A shallow level's depth isn't the hybrid's own, since the model takes its mass and permittivity from the study in r²SCAN.", "The remaining notes are on the crystal's structure and ground state.", "r²SCAN puts Cu's and Ag's filled d levels too high, so such a compound's gap is typically 0.6 to 1.1 eV too narrow, and can close."], "caution": "Some of these results are doubtful; see the notes after them.", "values": {"host_band_gap_eV": 0.94, "stable_charges": [0, -1], "transition_levels": [{"charges": "0/-1", "above_valence_band_eV": 0.05, "below_conduction_band_eV": 0.89, "kind": "shallow acceptor"}]}, "structure": {"cell": {"a": 8.102, "b": 6.891, "c": 6.62}, "sites": [["Cu", "4b", 0.2486, 0.1723, 0], ["Cd", "2a", 0, 0.3446, 0.4961], ["Ge", "2a", 0, 0.6745, 0.995], ["Se", "2a", 0, 0.3389, 0.8984], ["Se", "2a", 0, 0.7048, 0.3575], ["Se", "4b", 0.2336, 0.8463, 0.8627]], "relaxed_in": "r²SCAN", "starting_structure": "a calculated one from the Open Quantum Materials Database"}, "ground_state": {"method": "r²SCAN", "program": "our DFT code", "energy_above_hull_meV_per_atom": 6, "magnetic_order": "none"}, "notes_on_the_results": {"notes": ["VASP then ran HSE06 on two of the defect's structures and on the perfect cell, with the atoms held. Those are the states that were stable in r²SCAN or might become so, and the hybrid hasn't tested any other charge. The valence-band top is the perfect cell's highest level, moved by r²SCAN's step from its k-point to the true top, and the gap of 0.9 eV is HSE06's by our DFT code.", "As the Fermi level rises through the gap, the defect's charge goes from 0 to −1. (0/−1) is shallow: no deeper state of its hole was found, and a hydrogen-like model with a calculated band mass of 0.56 free-electron masses binds it by roughly 0.05 eV. No positive state was found to be stable in the gap.", "Counting from the valence-band top, the study from r²SCAN's energies, in the same gap, has (0/−1) shallow, about 0.05 eV from the valence-band top by a hydrogen-like model.", "At a charge of −1, it has 4 Se at 2.38 Å, where Ge had 4 Se at 2.40 Å.", "In HSE06 some of the charge is in a band at a charge of 0, so that state is left out.", "These further numbers aren't settled. A state at a charge of 0 isn't counted, since some of the charge is in a band. If it is counted, then by HSE06's own states, at 0 and −1, (0/−1) lies 0.09 eV above the valence-band top. The energy of so spread a hole depends on the cell. At its one k-point, the perfect crystal's highest filled level lies 0.21 eV below the valence-band top, and the hole gains up to 0.12 eV by exchange with itself.", "Another form of this crystal is 3 meV per atom lower, so this one may be unstable to a distortion that this supercell can't hold."], "on_the_method": {"known_error": "Only two deep acceptors' levels were checked, which were 0.06 and 0.13 eV deeper than measured."}}, "run_times": {"this_property": ["Our DFT code, r²SCAN single point (16 atoms, 36 k-points): 26 s on 4 vCPUs (AMD EPYC).", "Our DFT code, HSE06 single point, 2 runs (16 atoms, 54 k-points): 4.3 to 4.7 min each on 16 vCPUs (AMD EPYC).", "Our DFT code, HSE06 single point with band energies (16 atoms, 54 k-points, bands at 4 k-points): 7.3 min on 16 vCPUs (AMD EPYC).", "Our DFT code, r²SCAN single point with band energies (16 atoms, 54 k-points, bands at 4 k-points): 33 s on 4 vCPUs (AMD EPYC).", "Our DFT code, r²SCAN DFPT permittivity and Born charges with their ground state (16 atoms, 36 k-points): 11 min on 16 vCPUs (AMD EPYC).", "Our DFT code, r²SCAN DFPT Γ-point phonons with their ground state (16 atoms, 36 k-points): 98 min on 16 vCPUs (AMD EPYC).", "pydefect, finite-size charge corrections, 8 runs: 2 s each on 4 vCPUs (AMD EPYC), summing to 16 s.", "Its runs, timed or not, include those on the perfect crystal, and the semilocal search for the defect's structures."]}}